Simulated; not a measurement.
{"formula": "TiIr4Al3", "space_group": "I4/mmm", "property": "plasma frequency and Fermi velocity", "method": {"name": "r²SCAN", "program": "The DFT code and BoltzTraP2 26.3.1", "known_error": "In our tests on 28 metals, its plasma frequencies missed the measured ones by 13% in the median and were mostly too high, most of all in the magnets Fe and FeSn, at 1.7 and 2.6 times the measured."}, "notes": ["BoltzTraP2 interpolated the bands from 525 irreducible k-points. The sums over the Fermi surface are at 300 K, without spin–orbit coupling. The plasma frequency is Drude's, unscreened. All electrons are taken to have one mean free path λ, which isn't calculated. Correlations that make electrons heavier are left out."], "structure": {"cell": {"a": 4.139, "c": 12.946}, "sites": [["Ti", "2a", 0, 0, 0], ["Ir", "8g", 0, 0.5, 0.1274], ["Al", "2b", 0, 0, 0.5], ["Al", "4e", 0, 0, 0.2508]], "relaxed_in": "r²SCAN", "starting_structure": "a calculated one from the Alexandria database"}, "values": {"plasma_frequency_eV": 4.98, "rms_fermi_velocity_1e5_m_per_s": 6.91, "resistivity_times_mean_free_path_1e-16_ohm_m2": 14.1, "lowest_plasma_frequency_eV": 2.96, "highest_plasma_frequency_eV": 7.55, "resistivity_times_mean_free_path_along_best_axis_1e-16_ohm_m2": 5.96, "resistivity_times_mean_free_path_along_worst_axis_1e-16_ohm_m2": 44.9}, "ground_state": {"method": "r²SCAN", "program": "dft", "energy_above_hull_meV_per_atom": 18, "magnetic_order": "none"}, "notes_on_the_results": {"notes": ["The plasma frequency is 2.96 eV in the ab plane and 7.55 along c, with a root mean square of 4.98. On their own k-mesh, these sums have 0.28 states per eV and atom at the Fermi level.", "The resistivity times λ is 44.9 × 10⁻¹⁶ Ω m² in the ab plane and 5.96 along c, with a harmonic mean of 14.1."]}, "run_times": {"this_property": ["r²SCAN single point with band energies, 2 runs (8 atoms, 400 k-points): 11 s (bands at 87 k-points) and 16 s (bands at 180 k-points) on 4 vCPUs (AMD EPYC).", "r²SCAN single point with band energies, 3 runs (8 atoms, 400 k-points): from 9 s (bands at 320 k-points) to 10 s (bands at 525 k-points) on 16 vCPUs (AMD EPYC), summing to 29 s.", "BoltzTraP2, band interpolation and Boltzmann transport, 3 runs (8 atoms, 5 bands): from 6 s (87 irreducible k-points) to 8 s (525 irreducible k-points) on 4 vCPUs (AMD EPYC), summing to 21 s.", "Together these used 11 vCPU-minutes."]}}